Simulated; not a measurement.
{"material": "Na on GaP(001)", "family": "semiconductors under one contact", "design": {"semiconductor": "GaP", "face": "(001)", "contact": "Na"}, "name": "Na on GaP(001)", "semiconductor": "GaP", "semiconductor_face": "(001)", "contact": "Na", "contact_structure": "bcc", "contact_space_group": "Im-3m", "spin": "none, so any magnetic order is left out", "terminating_element": null, "segregated_element": null, "method": "Periodic cells of alternating semiconductor and contact, each with two interfaces and its own orientation of the contact, which takes the strain. The learned potential PET-MAD chose each cell's endings and arrangement. Our DFT code then relaxed all but the semiconductor's middle in r²SCAN (PAW, 480 eV). A barrier joins r²SCAN's Fermi level to the bulk's HSE06 band edges through the electrostatic potential in that middle, with spin–orbit coupling in the valence edge. It and the interface energy are means of the cell's two interfaces. The interface energy is against the bulk semiconductor and the strained contact, whose strain energy is the learned potential's, at the chemical potentials given, which are in the middle of any range that is left free, and against the pure element for any added atoms. That with no reservoir has each cell at the potentials that favour it least, of those that the two crystals allow. A relaxation has settled once its forces are under 0.12 eV/Å and the next step promises under 0.03 eV, or once they are under 0.35 eV/Å and two steps have gained under 0.03 eV.", "check_against_measurements": {"summary": "The calculated electron barriers were compared with 84 published values, for cleanly laid metals and a few silicides on 16 semiconductors, and their difference between two semiconductors under one contact was 0.42 eV off (root mean square), or 0.38 eV without two partly finished cases. Diamond, SiC, GaN and ZnO were then set aside, as their barriers had been 0.6 to 1.2 eV off in separate checks of changing the contact, and on the other eleven it was 0.30 eV off, against 0.58 eV for predicting none, with barriers that were 0.16 eV too low on average, and nearly 0.4 eV on ZnS, ZnTe and CdTe. The difference between two contacts on one III–V crystal was worse than predicting none, and so was that between two nitrides or other such compounds on Si or Ge. On Ge, counting a later comparison, six of the seven contacts that were calculated under 0.35 eV measure 0.49 to 0.60. The ordered alloys, InAs, GaSb, AlSb, AlP, BP, BAs, BeTe, CdSe, the polar faces of CdS, compound contacts on any of these but Si and Ge, hole barriers, interface energies and the effect of changing the face are unchecked.", "properties": {"electron barrier": {"bar": "missed, with an error in a change of 0.42 eV, against a bar of 0.40 and 1.50 for predicting no change, once two partly finished cases are counted", "least_change_taken_as_resolved": "0.45 eV"}}, "failed": {"a barrier's change between two contacts on one III–V crystal": "an error in a change of 0.22 eV, against a bar of 0.40 and 0.17 for predicting no change", "a barrier's change between two nitrides or other such compounds on Si or Ge": "an error in a change of 0.36 eV, against a bar of 0.40 and 0.26 for predicting no change"}}, "notes": ["every interface is clean and at 0 K; the search lets the outer 3 to 4 Å of each crystal mix, which for a reactive metal can take up most or all of the contact, as that may be only 11 Å thick", "the search is short and can miss the lowest arrangement, and the barriers have no image lowering or band bending", "the k-mesh is shifted to leave out the zone's centre, so states at a band's very edge aren't sampled; a negative barrier means that the Fermi level lies in the band, and its size is rough", "VASP supplied the band edges' small steps from the k-mesh to the true extrema, and the spin–orbit shift"], "caution": "Some of these results are doubtful; see the notes after them.", "electron_barrier_eV": 1.02, "hole_barrier_eV": 1.21, "hse06_band_gap_eV": 2.23, "interface_energy_J_per_m2": -0.07, "interface_energy_with_no_reservoir_J_per_m2": 0.32, "values_are": "means over the cells", "cells_without_a_result": 0, "barrier_standard_error_eV": 0.36, "barrier_standard_error_is": "from the difference between a cell's two interfaces", "chemical_potentials_against_the_elements_eV": {"Ga": -0.53, "P": -0.53, "Na": 0.0}, "cells": [{"contact_face": "(100)", "contact_strains_percent": [2.0, 2.0], "area_angstrom2": 74.3, "formula": "Ga45Na26P52", "electron_barrier_eV": 1.18, "hole_barrier_eV": 1.05, "interface_energy_J_per_m2": -0.15, "k_mesh": [4, 4, 1], "largest_force_eV_per_angstrom": 0.049, "relaxation_settled": true, "thickest_mixed_layer_angstrom": 1.3, "contact_atoms": 26, "contact_atoms_over_3.6_angstrom_from_the_semiconductors": 6, "structure_from_the_learned_potential": {"lattice_angstrom": [[3.854, 7.707, 0.0], [-7.707, 3.854, 0.0], [-0.901, -0.974, 37.224]], "species": ["Na", "Na", "Na", "Na", "P", "Na", "Na", "Na", "Na", "Na", "P", "P", "P", "P", "P", "Ga", "Ga", "Ga", "Ga", "Ga", "P", "P", "P", "P", "P", "Ga", "Ga", "Ga", "Ga", "Ga", "P", "P", "P", "P", "P", "Ga", "Ga", "Ga", "Ga", "Ga", "P", "P", "P", "P", "P", "Ga", "Ga", "Ga", "Ga", "Ga", "P", "P", "P", "P", "P", "Ga", "Ga", "Ga", "Ga", "Ga", "P", "P", "P", "P", "P", "Ga", "Ga", "Ga", "Ga", "Ga", "P", "P", "P", "P", "P", "Ga", "Ga", "Ga", "Ga", "Ga", "P", "P", "P", "P", "P", "Ga", "Ga", "Ga", "Ga", "Ga", "P", "P", "P", "P", "P", "Ga", "Ga", "Ga", "Ga", "Ga", "P", "P", "P", "P", "P", "Na", "Na", "Na", "Na", "Na", "P", "Na", "Na", "Na", "Na", "Na", "Na", "Na", "Na", "Na", "Na", "Na", "Na"], "cartesian_positions_angstrom": [[1.029, 7.768, -16.118], [-5.264, 7.108, -16.09], [-2.165, 10.752, -15.951], [-1.553, 4.705, -16.013], [-1.858, 7.93, -15.02], [-3.479, 2.068, -14.143], [-4.31, 9.528, -14.176], [-0.074, 1.854, -13.968], [-3.625, 5.905, -13.777], [0.018, 5.867, -13.688], [-5.814, 7.491, -13.14], [1.93, 7.72, -13.108], [-1.885, 3.966, -13.084], [-5.795, 3.17, -12.92], [-1.922, 8.546, -12.861], [0.004, 3.803, -11.633], [3.756, 7.599, -11.586], [-3.746, 3.78, -11.597], [-4.06, 7.803, -11.574], [0.169, 7.865, -11.551], [-3.846, 5.789, -10.313], [-0.006, 5.811, -10.303], [0.018, 1.88, -10.262], [-3.925, 9.624, -10.132], [-3.792, 1.968, -10.111], [-1.924, 5.785, -8.915], [-5.763, 5.777, -8.901], [-1.934, 9.633, -8.828], [1.849, 5.792, -8.817], [-1.85, 1.918, -8.807], [-1.932, 7.689, -7.504], [1.909, 3.837, -7.504], [-5.774, 3.868, -7.498], [-1.905, 3.875, -7.505], [1.924, 7.705, -7.457], [-0.012, 7.71, -6.123], [-3.839, 3.856, -6.14], [-3.863, 7.707, -6.141], [0.011, -0.001, -6.123], [0.003, 3.855, -6.126], [-3.854, 1.927, -4.769], [-3.854, 5.781, -4.769], [-3.854, 9.634, -4.769], [0.0, 1.927, -4.769], [0.0, 5.781, -4.769], [1.927, 5.781, -3.406], [-1.927, 1.927, -3.406], [-1.927, 5.781, -3.406], [-1.927, 9.634, -3.406], [-5.781, 5.781, -3.406], [1.927, 7.708, -2.044], [-1.927, 3.854, -2.044], [-1.927, 7.708, -2.044], [-5.781, 3.854, -2.044], [1.927, 3.854, -2.044], [-3.854, 7.708, -0.681], [0.0, 0.0, -0.681], [0.0, 3.854, -0.681], [0.0, 7.708, -0.681], [-3.854, 3.854, -0.681], [-3.854, 9.634, 0.681], [0.0, 1.927, 0.681], [0.0, 5.781, 0.681], [0.0, 9.634, 0.681], [-3.854, 5.781, 0.681], [-1.927, 5.781, 2.044], [-1.927, 9.634, 2.044], [-5.781, 5.781, 2.044], [1.927, 5.781, 2.044], [-1.927, 1.927, 2.044], [-1.927, 7.708, 3.406], [-5.781, 3.854, 3.406], [1.927, 3.854, 3.406], [1.927, 7.708, 3.406], [-1.927, 3.854, 3.406], [0.0, 3.854, 4.769], [0.0, 7.708, 4.769], [-3.854, 3.854, 4.769], [-3.854, 7.708, 4.769], [-3.854, 11.561, 4.769], [-0.016, 5.782, 6.138], [-0.022, 9.647, 6.137], [-3.839, 5.768, 6.136], [-3.834, 9.632, 6.14], [0.0, 1.925, 6.106], [-1.925, 2.0, 7.45], [-5.786, 5.702, 7.457], [1.93, 5.774, 7.466], [-1.927, 5.797, 7.537], [-1.93, 9.635, 7.551], [1.885, 7.766, 8.753], [-5.772, 7.635, 8.766], [-1.885, 3.872, 8.9], [-1.94, 7.713, 8.949], [-5.81, 3.845, 8.939], [-3.953, 7.504, 10.217], [-0.151, 0.164, 10.19], [0.107, 3.754, 10.22], [0.069, 7.816, 10.234], [-3.808, 3.858, 10.276], [-4.699, 9.63, 11.501], [0.674, 5.76, 11.559], [-3.972, 1.97, 11.723], [-0.014, 1.928, 11.744], [-3.646, 5.749, 11.782], [-2.044, 7.934, 12.435], [-5.878, 3.87, 12.374], [-1.844, 3.797, 12.602], [1.791, 8.074, 12.742], [-5.685, 7.254, 12.823], [-4.078, 9.702, 13.656], [-0.166, 1.075, 14.797], [-4.583, 2.328, 14.668], [0.834, 5.541, 14.636], [-3.248, 6.313, 14.746], [-0.181, 7.619, 17.142], [-3.772, 9.437, 16.533], [-1.821, 3.829, 17.005], [-5.634, 5.69, 17.148], [-3.003, 6.812, 19.3], [1.182, 4.755, 18.683], [-4.783, 2.833, 18.762], [-0.984, 0.754, 18.928]]}, "structure_relaxed_in_r2scan": {"lattice_angstrom": [[3.854, 7.707, 0.0], [-7.707, 3.854, 0.0], [-0.908, -0.985, 37.35]], "species": ["Na", "Na", "Na", "Na", "P", "Na", "Na", "Na", "Na", "Na", "P", "P", "P", "P", "P", "Ga", "Ga", "Ga", "Ga", "Ga", "P", "P", "P", "P", "P", "Ga", "Ga", "Ga", "Ga", "Ga", "P", "P", "P", "P", "P", "Ga", "Ga", "Ga", "Ga", "Ga", "P", "P", "P", "P", "P", "Ga", "Ga", "Ga", "Ga", "Ga", "P", "P", "P", "P", "P", "Ga", "Ga", "Ga", "Ga", "Ga", "P", "P", "P", "P", "P", "Ga", "Ga", "Ga", "Ga", "Ga", "P", "P", "P", "P", "P", "Ga", "Ga", "Ga", "Ga", "Ga", "P", "P", "P", "P", "P", "Ga", "Ga", "Ga", "Ga", "Ga", "P", "P", "P", "P", "P", "Ga", "Ga", "Ga", "Ga", "Ga", "P", "P", "P", "P", "P", "Na", "Na", "Na", "Na", "Na", "P", "Na", "Na", "Na", "Na", "Na", "Na", "Na", "Na", "Na", "Na", "Na", "Na"], "cartesian_positions_angstrom": [[1.047, 7.741, -16.15], [-5.323, 7.132, -16.137], [-2.098, 10.782, -15.978], [-1.604, 4.67, -16.075], [-1.842, 7.938, -14.999], [-3.465, 2.077, -14.164], [-4.325, 9.534, -14.219], [-0.075, 1.855, -14.014], [-3.614, 5.916, -13.801], [0.013, 5.875, -13.709], [-5.81, 7.482, -13.12], [1.93, 7.728, -13.08], [-1.88, 3.977, -13.053], [-5.801, 3.144, -12.899], [-1.924, 8.529, -12.855], [0.013, 3.805, -11.631], [3.76, 7.6, -11.581], [-3.755, 3.776, -11.594], [-4.038, 7.804, -11.577], [0.153, 7.86, -11.546], [-3.851, 5.788, -10.304], [-0.004, 5.806, -10.291], [0.019, 1.883, -10.254], [-3.923, 9.627, -10.122], [-3.796, 1.968, -10.103], [-1.926, 5.78, -8.919], [-5.764, 5.778, -8.9], [-1.934, 9.632, -8.83], [1.848, 5.79, -8.819], [-1.852, 1.92, -8.809], [-1.932, 7.687, -7.505], [1.91, 3.838, -7.5], [-5.776, 3.867, -7.497], [-1.905, 3.875, -7.5], [1.925, 7.706, -7.457], [-0.012, 7.709, -6.125], [-3.842, 3.854, -6.14], [-3.862, 7.706, -6.141], [0.009, -0.001, -6.124], [0.002, 3.854, -6.125], [-3.854, 1.927, -4.769], [-3.854, 5.781, -4.769], [-3.854, 9.634, -4.769], [0.0, 1.927, -4.769], [0.0, 5.781, -4.769], [1.927, 5.781, -3.406], [-1.927, 1.927, -3.406], [-1.927, 5.781, -3.406], [-1.927, 9.634, -3.406], [-5.781, 5.781, -3.406], [1.927, 7.708, -2.044], [-1.927, 3.854, -2.044], [-1.927, 7.708, -2.044], [-5.781, 3.854, -2.044], [1.927, 3.854, -2.044], [-3.854, 7.708, -0.681], [0.0, 0.0, -0.681], [0.0, 3.854, -0.681], [0.0, 7.708, -0.681], [-3.854, 3.854, -0.681], [-3.854, 9.634, 0.681], [0.0, 1.927, 0.681], [0.0, 5.781, 0.681], [0.0, 9.634, 0.681], [-3.854, 5.781, 0.681], [-1.927, 5.781, 2.044], [-1.927, 9.634, 2.044], [-5.781, 5.781, 2.044], [1.927, 5.781, 2.044], [-1.927, 1.927, 2.044], [-1.927, 7.708, 3.406], [-5.781, 3.854, 3.406], [1.927, 3.854, 3.406], [1.927, 7.708, 3.406], [-1.927, 3.854, 3.406], [0.0, 3.854, 4.769], [0.0, 7.708, 4.769], [-3.854, 3.854, 4.769], [-3.854, 7.708, 4.769], [-3.854, 11.561, 4.769], [-0.012, 5.782, 6.135], [-0.022, 9.648, 6.134], [-3.838, 5.769, 6.133], [-3.833, 9.634, 6.139], [0.001, 1.926, 6.105], [-1.926, 2.0, 7.451], [-5.785, 5.705, 7.458], [1.931, 5.775, 7.466], [-1.925, 5.799, 7.535], [-1.926, 9.635, 7.554], [1.886, 7.765, 8.744], [-5.772, 7.64, 8.76], [-1.886, 3.875, 8.889], [-1.936, 7.712, 8.939], [-5.804, 3.851, 8.927], [-3.949, 7.526, 10.215], [-0.149, 0.152, 10.184], [0.107, 3.762, 10.215], [0.073, 7.808, 10.231], [-3.807, 3.87, 10.269], [-4.679, 9.638, 11.491], [0.703, 5.76, 11.537], [-3.973, 1.979, 11.686], [-0.016, 1.932, 11.717], [-3.628, 5.756, 11.757], [-2.059, 7.962, 12.446], [-5.877, 3.872, 12.369], [-1.839, 3.795, 12.637], [1.78, 8.095, 12.776], [-5.684, 7.238, 12.856], [-4.082, 9.727, 13.627], [-0.069, 1.042, 14.825], [-4.585, 2.318, 14.683], [0.832, 5.597, 14.645], [-3.268, 6.23, 14.738], [-0.258, 7.59, 17.168], [-3.781, 9.39, 16.479], [-1.797, 3.803, 16.956], [-5.606, 5.702, 17.198], [-3.025, 6.852, 19.456], [1.203, 4.772, 18.716], [-4.838, 2.834, 18.755], [-0.993, 0.683, 19.005]]}}, {"contact_face": "(211)", "contact_strains_percent": [5.4, -3.2], "area_angstrom2": 89.1, "formula": "Ga48Na30P56", "electron_barrier_eV": 0.87, "hole_barrier_eV": 1.37, "interface_energy_J_per_m2": 0.01, "rough_electron_barriers_at_the_semiconductors_upper_and_lower_faces_from_the_field_in_its_middle_eV": [1.59, 0.15], "k_mesh": [4, 2, 1], "largest_force_eV_per_angstrom": 0.065, "relaxation_settled": true, "thickest_mixed_layer_angstrom": 2.2, "contact_atoms": 30, "contact_atoms_over_3.6_angstrom_from_the_semiconductors": 13, "structure_from_the_learned_potential": {"lattice_angstrom": [[7.707, 0.0, 0.0], [0.0, 11.561, 0.0], [-4.053, 2.875, 34.782]], "species": ["Na", "Na", "Na", "Na", "P", "Na", "Na", "P", "P", "P", "P", "P", "P", "Na", "Na", "Ga", "Ga", "Ga", "Ga", "Ga", "Ga", "P", "P", "P", "P", "P", "P", "Ga", "Ga", "Ga", "Ga", "Ga", "Ga", "P", "P", "P", "P", "P", "P", "Ga", "Ga", "Ga", "Ga", "Ga", "Ga", "P", "P", "P", "P", "P", "P", "Ga", "Ga", "Ga", "Ga", "Ga", "Ga", "P", "P", "P", "P", "P", "P", "Ga", "Ga", "Ga", "Ga", "Ga", "Ga", "P", "P", "P", "P", "P", "P", "Ga", "Ga", "Ga", "Ga", "Ga", "Ga", "P", "P", "P", "P", "P", "P", "Ga", "Ga", "Ga", "Ga", "Ga", "Ga", "P", "P", "P", "P", "P", "P", "Ga", "Ga", "Ga", "Ga", "Ga", "Ga", "P", "P", "P", "P", "P", "P", "Na", "Na", "Na", "Na", "P", "Na", "Na", "Na", "Na", "Na", "Na", "Na", "Na", "Na", "Na", "Na", "Na", "Na", "Na", "Na", "Na", "Na", "Na"], "cartesian_positions_angstrom": [[2.14, 3.039, -12.408], [5.586, 2.998, -12.412], [1.907, 7.609, -12.26], [5.823, 7.675, -12.285], [3.901, 5.623, -12.028], [5.788, 11.016, -11.392], [1.878, 11.011, -11.401], [-0.006, 1.552, -10.663], [3.846, 1.436, -10.582], [-0.002, 6.75, -10.24], [3.853, 8.964, -10.213], [-0.003, 9.009, -10.156], [3.863, 6.668, -10.1], [-0.009, 4.101, -10.002], [3.854, 3.973, -9.76], [1.897, 1.684, -9.178], [5.799, 1.684, -9.178], [5.855, 6.083, -8.794], [1.856, 6.081, -8.804], [5.77, 9.477, -8.752], [1.932, 9.477, -8.755], [5.801, 3.846, -7.729], [1.904, 3.846, -7.731], [5.786, 11.522, -7.568], [1.921, 11.521, -7.569], [5.783, 7.739, -7.253], [1.932, 7.736, -7.258], [3.855, -0.01, -6.166], [3.853, 3.864, -6.206], [3.856, 7.709, -5.997], [0.001, -0.017, -6.16], [-0.0, 3.859, -6.194], [0.005, 7.715, -5.998], [3.854, 1.927, -4.769], [3.854, 5.781, -4.769], [3.854, 9.634, -4.769], [0.0, 1.927, -4.769], [0.0, 5.781, -4.769], [0.0, 9.634, -4.769], [5.781, 9.634, -3.406], [5.781, 1.927, -3.406], [5.781, 5.781, -3.406], [1.927, 9.634, -3.406], [1.927, 1.927, -3.406], [1.927, 5.781, -3.406], [5.781, 0.0, -2.044], [5.781, 3.854, -2.044], [5.781, 7.708, -2.044], [1.927, 0.0, -2.044], [1.927, 3.854, -2.044], [1.927, 7.708, -2.044], [0.0, 7.708, -0.681], [0.0, 0.0, -0.681], [0.0, 3.854, -0.681], [3.854, 7.708, -0.681], [3.854, 0.0, -0.681], [3.854, 3.854, -0.681], [0.0, 9.634, 0.681], [0.0, 1.927, 0.681], [0.0, 5.781, 0.681], [3.854, 9.634, 0.681], [3.854, 1.927, 0.681], [3.854, 5.781, 0.681], [1.927, 5.781, 2.044], [1.927, 9.634, 2.044], [1.927, 1.927, 2.044], [5.781, 5.781, 2.044], [5.781, 9.634, 2.044], [5.781, 1.927, 2.044], [1.927, 7.708, 3.406], [1.927, 0.0, 3.406], [1.927, 3.854, 3.406], [5.781, 7.708, 3.406], [5.781, 0.0, 3.406], [5.781, 3.854, 3.406], [3.854, 3.854, 4.769], [3.854, 7.708, 4.769], [3.854, 0.0, 4.769], [7.708, 3.854, 4.769], [7.708, 7.708, 4.769], [7.708, 0.0, 4.769], [3.842, 5.78, 6.132], [3.849, 9.627, 6.121], [3.849, 1.933, 6.121], [7.716, 5.78, 6.131], [7.709, 9.626, 6.12], [7.709, 1.934, 6.12], [5.78, 9.633, 7.481], [5.78, 1.931, 7.481], [1.926, 9.603, 7.497], [1.926, 1.96, 7.496], [5.781, 5.782, 7.491], [1.925, 5.781, 7.528], [1.92, 11.562, 8.79], [5.779, 11.561, 8.82], [5.779, 7.712, 8.844], [5.779, 3.851, 8.843], [1.924, 7.697, 8.907], [1.924, 3.864, 8.907], [3.826, 11.562, 10.164], [0.021, 11.563, 10.175], [7.66, 7.783, 10.258], [3.898, 7.78, 10.256], [3.899, 3.78, 10.255], [7.659, 3.778, 10.259], [3.816, 9.684, 11.656], [3.822, 1.876, 11.655], [0.019, 9.685, 11.666], [0.011, 1.877, 11.669], [7.669, 5.779, 11.66], [3.89, 5.779, 11.665], [5.769, 11.558, 12.307], [1.931, 11.567, 12.458], [1.922, 7.845, 12.604], [1.923, 3.718, 12.601], [5.783, 5.764, 12.797], [5.752, 3.043, 13.196], [5.764, 8.484, 13.136], [3.928, 5.798, 14.874], [3.943, -0.042, 15.181], [-0.065, 5.766, 14.88], [0.023, -0.001, 15.117], [2.346, 2.886, 16.601], [2.187, 8.658, 16.644], [6.198, 2.769, 16.914], [6.059, 8.754, 16.836], [1.24, 0.035, 18.614], [1.122, 5.714, 18.369], [4.978, -0.01, 18.79], [5.023, 5.725, 18.428], [-0.369, 8.584, 20.013], [-0.334, 2.907, 20.228], [3.412, 8.405, 20.04], [3.475, 3.003, 20.148]]}, "structure_relaxed_in_r2scan": {"lattice_angstrom": [[7.707, 0.0, 0.0], [0.0, 11.561, 0.0], [-4.092, 2.867, 34.825]], "species": ["Na", "Na", "Na", "Na", "P", "Na", "Na", "P", "P", "P", "P", "P", "P", "Na", "Na", "Ga", "Ga", "Ga", "Ga", "Ga", "Ga", "P", "P", "P", "P", "P", "P", "Ga", "Ga", "Ga", "Ga", "Ga", "Ga", "P", "P", "P", "P", "P", "P", "Ga", "Ga", "Ga", "Ga", "Ga", "Ga", "P", "P", "P", "P", "P", "P", "Ga", "Ga", "Ga", "Ga", "Ga", "Ga", "P", "P", "P", "P", "P", "P", "Ga", "Ga", "Ga", "Ga", "Ga", "Ga", "P", "P", "P", "P", "P", "P", "Ga", "Ga", "Ga", "Ga", "Ga", "Ga", "P", "P", "P", "P", "P", "P", "Ga", "Ga", "Ga", "Ga", "Ga", "Ga", "P", "P", "P", "P", "P", "P", "Ga", "Ga", "Ga", "Ga", "Ga", "Ga", "P", "P", "P", "P", "P", "P", "Na", "Na", "Na", "Na", "P", "Na", "Na", "Na", "Na", "Na", "Na", "Na", "Na", "Na", "Na", "Na", "Na", "Na", "Na", "Na", "Na", "Na", "Na"], "cartesian_positions_angstrom": [[2.146, 2.981, -12.548], [5.578, 2.959, -12.539], [1.894, 7.607, -12.387], [5.843, 7.687, -12.418], [3.917, 5.611, -12.017], [5.782, 11.001, -11.497], [1.879, 10.996, -11.52], [-0.008, 1.529, -10.619], [3.846, 1.415, -10.558], [0.001, 6.756, -10.22], [3.854, 8.962, -10.183], [-0.001, 9.005, -10.137], [3.866, 6.657, -10.108], [-0.01, 4.097, -10.029], [3.854, 3.95, -9.785], [1.903, 1.675, -9.177], [5.793, 1.676, -9.173], [5.836, 6.08, -8.8], [1.879, 6.079, -8.81], [5.768, 9.49, -8.758], [1.94, 9.491, -8.762], [5.8, 3.85, -7.718], [1.906, 3.847, -7.721], [5.783, 11.525, -7.548], [1.921, 11.525, -7.55], [5.784, 7.748, -7.257], [1.93, 7.746, -7.263], [3.852, -0.008, -6.165], [3.853, 3.865, -6.226], [3.855, 7.709, -6.004], [-0.001, -0.016, -6.16], [0.001, 3.858, -6.212], [0.005, 7.714, -6.004], [3.854, 1.927, -4.769], [3.854, 5.781, -4.769], [3.854, 9.634, -4.769], [0.0, 1.927, -4.769], [0.0, 5.781, -4.769], [0.0, 9.634, -4.769], [5.781, 9.634, -3.406], [5.781, 1.927, -3.406], [5.781, 5.781, -3.406], [1.927, 9.634, -3.406], [1.927, 1.927, -3.406], [1.927, 5.781, -3.406], [5.781, 0.0, -2.044], [5.781, 3.854, -2.044], [5.781, 7.708, -2.044], [1.927, 0.0, -2.044], [1.927, 3.854, -2.044], [1.927, 7.708, -2.044], [0.0, 7.708, -0.681], [0.0, 0.0, -0.681], [0.0, 3.854, -0.681], [3.854, 7.708, -0.681], [3.854, 0.0, -0.681], [3.854, 3.854, -0.681], [0.0, 9.634, 0.681], [0.0, 1.927, 0.681], [0.0, 5.781, 0.681], [3.854, 9.634, 0.681], [3.854, 1.927, 0.681], [3.854, 5.781, 0.681], [1.927, 5.781, 2.044], [1.927, 9.634, 2.044], [1.927, 1.927, 2.044], [5.781, 5.781, 2.044], [5.781, 9.634, 2.044], [5.781, 1.927, 2.044], [1.927, 7.708, 3.406], [1.927, 0.0, 3.406], [1.927, 3.854, 3.406], [5.781, 7.708, 3.406], [5.781, 0.0, 3.406], [5.781, 3.854, 3.406], [3.854, 3.854, 4.769], [3.854, 7.708, 4.769], [3.854, 0.0, 4.769], [7.708, 3.854, 4.769], [7.708, 7.708, 4.769], [7.708, 0.0, 4.769], [3.847, 5.781, 6.132], [3.85, 9.627, 6.118], [3.85, 1.934, 6.118], [7.713, 5.781, 6.131], [7.71, 9.627, 6.118], [7.71, 1.934, 6.118], [5.78, 9.634, 7.492], [5.78, 1.929, 7.491], [1.926, 9.606, 7.504], [1.926, 1.956, 7.503], [5.781, 5.782, 7.505], [1.925, 5.781, 7.534], [1.923, 11.562, 8.789], [5.78, 11.562, 8.823], [5.78, 7.713, 8.853], [5.78, 3.851, 8.85], [1.925, 7.698, 8.904], [1.924, 3.863, 8.904], [3.826, 11.563, 10.172], [0.025, 11.565, 10.18], [7.668, 7.795, 10.274], [3.891, 7.791, 10.27], [3.892, 3.773, 10.269], [7.666, 3.769, 10.272], [3.815, 9.696, 11.648], [3.821, 1.871, 11.649], [0.034, 9.7, 11.658], [0.025, 1.867, 11.66], [7.671, 5.78, 11.659], [3.892, 5.781, 11.661], [5.773, 11.559, 12.285], [1.938, 11.569, 12.436], [1.923, 7.856, 12.604], [1.923, 3.708, 12.596], [5.783, 5.77, 12.788], [5.768, 3.032, 13.168], [5.771, 8.508, 13.124], [3.951, 5.812, 14.875], [3.953, -0.042, 15.164], [-0.079, 5.757, 14.871], [0.029, 0.013, 15.065], [2.33, 2.854, 16.591], [2.178, 8.673, 16.616], [6.209, 2.744, 16.86], [6.04, 8.766, 16.811], [1.232, 0.058, 18.612], [1.14, 5.686, 18.383], [4.965, 0.019, 18.83], [5.048, 5.691, 18.438], [-0.376, 8.587, 20.027], [-0.353, 2.9, 20.24], [3.413, 8.395, 19.968], [3.461, 3.01, 20.197]]}}], "notes_on_the_results": {"notes": ["in cells 1 and 2 the two interfaces together are rich in the semiconductor's anions, as the search could choose among a face's endings and add atoms; a real contact with fewer to draw on could have another barrier", "in 1 of its 2 cells the two crystals have mixed, so the interface isn't abrupt: the barrier there is that of the mixed layer found, and not of the contact's own crystal and face, and the interface energy includes the heat of that reaction, as far as this thin cell and short search let it go", "the search could add or remove atoms at the chemical potentials given, as if from a reservoir, and the interface energy includes what that gained; had the two crystals been their only source, with pure elements left over, the same cells would give 0.32 J/m², or less if those elements reacted in turn"]}, "run_times": ["structure search with the learned potential PET-MAD, 3 runs (114 to 134 atoms): 307 to 769 s each on 16 vCPUs (AMD EPYC, Intel Xeon).", "r²SCAN relaxation in our DFT code, 2 runs (123 to 134 atoms): 98 to 140 s each on 16 vCPUs (AMD EPYC, Intel Xeon).", "r²SCAN single point in our DFT code (123 atoms): 824 s on 16 vCPUs (Intel Xeon).", "r²SCAN single point in our DFT code (134 atoms): 207 s on 16 vCPUs (Intel Xeon)."]}